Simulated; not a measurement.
{"formula": "ZnSnAs2", "space_group": "I-42d", "property": "the elastic constants, and the bulk, shear and Young's moduli", "method": {"name": "small strains, starting from the crystal as relaxed in optB86b-vdW", "program": "VASP 6.6.1", "run_in": "optB86b-vdW", "as_run": ["VASP strained the relaxed crystal, in optB86b-vdW."], "in_general": "The cell is strained slightly along each independent direction, its atoms are relaxed, and the elastic constants are read from the stresses, in the ground state's own method and magnetic order. The moduli are Hill's means for a dense polycrystal at 0 K. They say how a perfect crystal gives at first, and nothing of when it yields or breaks. Our DFT code, VASP or ABINIT gives the forces and stresses, and our own scripts fit the constants to them. Outside our DFT code they also relax the atoms, and they correct VASP's stress for its cutoff."}, "notes": ["VASP strained the relaxed crystal, in optB86b-vdW."], "values": {"bulk_modulus_in_GPa": 57, "shear_modulus_in_GPa": 31, "Young's_modulus_in_GPa": 78}, "structure": {"cell": {"a": 5.883, "c": 11.824}, "sites": [["Zn", "4a", 0, 0, 0], ["Sn", "4b", 0, 0, 0.5], ["As", "8d", 0.225, 0.25, 0.125]], "relaxed_in": "optB86b-vdW", "starting_structure": "a measured one from the Crystallography Open Database"}, "notes_on_the_results": {"notes": ["Elastic constants in GPa (atoms relaxed under strains of about 2%, x along a and y in the plane of a and b): C₁₁ = 83.4, C₁₂ = 44.0, C₁₃ = 43.5, C₃₃ = 86.0, C₄₄ = 40.9, C₆₆ = 41.0.", "A polycrystal, by Hill's mean: bulk modulus 57.2 GPa, shear modulus 30.9 GPa, Young's modulus 78.5 GPa, Poisson's ratio 0.27."]}, "run_times": {"this_calculation": ["The learned potential PET-OMat, finite-difference Hessian to precondition DFT's relaxation, 4 runs (8 atoms): 7 to 8 s each on 4 vCPUs (Intel Xeon), summing to 30 s.", "VASP, optB86b-vdW relaxation in a fixed cell for the elastic constants, 4 runs (8 atoms, 12×12×12 k-mesh, 3 steps): 22 to 63 min each on 16 vCPUs, summing to 2.7 h.", "Together these used 43 vCPU-hours."]}}